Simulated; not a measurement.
{"title": "Selective deposition: binding and first reactions of SiMe₂(tBu)(NMe₂) [(tert-butyl)(dimethylamino)dimethylsilane] on amorphous Al₂O₃ with 7.2 OH per nm²", "notation": "A star marks what is bound to the surface. Me is methyl, tBu is tert-butyl and NMe₂ is dimethylamido.", "series": [{"series": "Selective deposition: SiMe₂(tBu)(NMe₂) [(tert-butyl)(dimethylamino)dimethylsilane] on each surface", "what_changes": "the surface"}, {"series": "Selective deposition: each inhibitor on amorphous Al₂O₃ with 7.2 OH per nm²", "what_changes": "the inhibitor"}], "method": {"slab": "The slab was cut from a glass that the learned potential PET-MAD-S 1.6 quenched from the melt, and that r²SCAN+rVV10 relaxed to zero stress. Its lower part is held, and carries three split water molecules. That potential placed the water, and annealed the slab, and r²SCAN+rVV10 then chose among several forms. For this record DFT relaxed all but the 52 held atoms of the slab's 111 (Al₃₆H₁₄O₆₁), in a periodic cell of 10.36 by 10.70 Å at 90° (1.11 nm²) that is 32.5 Å high.", "dft": "Plane-wave PAW DFT, with a cutoff of 540 eV (around which the plane waves fade out), the Γ point alone, Gaussian smearing of 0.01 eV and a dipole correction. Each gas is one molecule in a box, at the same cutoff. Structures were converged on r²SCAN+rVV10's own forces, to 0.03 eV/Å unless a doubt says otherwise, by our optimiser, in which a learned potential only chooses the next point. Each energy is then a single point with a search for lower electronic states, magnetic ones included. The values in HSE06-D3(BJ), optB88-vdW, rev-vdW-DF2 and ωB97M-V are such single points on r²SCAN+rVV10's structures, and not those methods' own minima or saddles.", "search_for_poses": "Poses of the whole molecule were proposed by the learned potential PET-MAD-S 1.6.0 and another learned potential, from 240 starts and by brief heating. DFT relaxed 6 of the lowest. The bound state is the lowest that stayed whole, of those and of the reactions' own starts, and a lower one may exist.", "search_for_reactions": "The sorts of reaction were chosen by rule, from the molecule's groups and the face's sites. Each was searched with the potential PET-MAD (PET-MAD-S 1.6, learned from r²SCAN without spin), with D3(BJ) added, from many docked starts at a few sites of each kind and from the lowest poses, by climbing from half-made bonds and by driving them. A second search with a learned potential proposed further paths. DFT followed the likeliest paths of the likeliest sorts, going by their tops and by how firmly their products are held. A product is its own path's, and a lower one may lie at another site. A saddle has a negative curvature in DFT, and was followed down on both sides. No barrier was searched for between the gas, the bound state and a path's own start. A lower path, or another reaction altogether, may exist.", "warnings": "The optimiser's points go through the program's interface for dynamics, which can warn of a trajectory's energy whenever the search jumps to an unrelated structure. A real change of electronic state at a given structure shows against its single point, and is then listed as a doubt.", "states": "All of these are r²SCAN+rVV10's, unless a key names another method. An atom's number is its place in the cell, and a bonded neighbour is any atom within about 1.3 times the sum of the covalent radii, which at a saddle can be a mere contact. Energies count from the surface before the step, with any arriving gas far away. An imaginary wavenumber is from DFT's curvature along a direction that the optimiser's model gave, so its size is a lower limit. A slab's gap and edges are those of the whole thin slab at its k-points, surface states and underside included, so they aren't the material's own. Where a molecule has no bound empty level, its LUMO is a state of its box. The dipole is the whole cell's, and is positive where its positive end is on top. Lists of vibrations hold the other atoms still, and so can give a smaller imaginary one. Positions are those of the molecule and the atoms that hold it, with the vacuum along +z."}, "known_errors": ["This method's transition states missed our check against measurements: r²SCAN+rVV10 put 18 of 19, mostly of small molecules on silicon and metals, lower against the gas than experiments do, and was off by 0.38 eV on average (76% of their mean size, or 3.7 decades in a rate at 250 °C), and rev-vdW-DF2 by 0.30 eV (59%). A second check judged r²SCAN+rVV10's mean errors by pass marks that we fixed beforehand. Its measurements are mostly of small molecules, and its desorptions mostly of weakly bound ones, near 200 K. The 55 free-energy barriers to desorption from metals were 22% off, mostly too high, which passes, but is no better than guessing one value for all (rev-vdW-DF2 was 30% off, mostly too low, and misses). Without Au and Ag r²SCAN+rVV10's error is 32%, which would miss. The 31 on bare oxides and graphite were 18% off, which passes (rev-vdW-DF2 was 29% off, and misses). The 20 prefactors of desorption were 1.5 decades off, mostly too high, which only just passes, but is no better than guessing one value for all. The 16 free-energy barriers to a first reaction on metals were 26% off, mostly too low, which misses (rev-vdW-DF2 was 26% off, mostly too low, and misses). The 14 free-energy barriers to a layer's decomposition on metals were 51% off, mostly too high, which misses, and is no better than guessing one value for all (rev-vdW-DF2 was 50% off, and misses). The worst was four times too high, in a perfect layer that left its fragments no free site, and 3 more layers gave no value. The 10 chances that a precursor reacts at a collision were 4.2 decades off, too high in 8, which misses, and is no better than guessing one value for all (rev-vdW-DF2 was 4.0 decades off, too high in 8, and misses). About half of those references are our estimates from the dose that saturates a face, whereas the calculation is for its best site. The 12 chances that H₂ or CH₄ reacts at a collision with a metal were 1.6 decades off, too high in 12, which passes (rev-vdW-DF2 was 1.0 decades off, too high in 10, and passes). The 43 full layers' densities were 27% off, which misses. On metals the outcome was right for 42 of 43 molecules that react on heating, and 18 of 27 that leave whole, which misses. Another 5 of its slowest cases hadn't ended. No rate was checked for a precursor of Mo, Ru or Hf, on a native oxide, or for any precursor on a layer.", "In r²SCAN+rVV10, 39 bound states moved by 0.02 eV on average (1% of the binding), and by 0.2 eV at most. The tops of 34 fastest reactions moved by 0.11 eV (11% of the barrier): four were lower by 0.1 to 0.5 eV, and three were higher, the worst by 0.8 and 1.2 eV. Once a slower reaction's top fell by 0.5 eV, which made it the fastest. Both searches share their potentials and their rules for sites, so they can miss the same path.", "Outside the rates, energies are electronic ones, extrapolated to no smearing, with no zero-point, thermal or entropy terms and no spin–orbit coupling. They hold for this slab and coverage, and the slab's size wasn't varied for this case.", "The face is one ideal slab, without steps, defects or impurities other than any that its description names, and it carries one such molecule in each cell.", "These are calculated steps on ideal slabs, and no forecast of whether or where a film grows, even where the methods agree. A rule that we built on such steps called 22 of 50 published cases of selective deposition rightly (44%), where always saying “no selectivity” gets 25.", "The Al₂O₃ slab isn't in its lowest form. The values here count from the slab as it was prepared, unless they say otherwise."], "doubts": ["This is one patch of 1.1 nm² of one glass, whose sites differ from each other and from other patches'."], "binding": {"value": {"quantity": "adsorption energy, which is negative where it binds. With its sign turned it's the barrier to desorption, if none lies in the way of adsorption", "eV": {"r²SCAN+rVV10": -1.08, "HSE06-D3(BJ)": -1.16, "optB88-vdW": -1.25, "rev-vdW-DF2": -0.99, "ωB97M-V": -1.1}, "agreement": "The slab's 5 methods with dispersion agree on the sign, and span 0.26 eV, or 24% of r²SCAN+rVV10's value."}, "relaxed_poses_above_the_lowest_in_r²SCAN+rVV10_eV": "0.00, 0.00, 0.03, 0.03, 0.07, 0.11. These are the relaxations' own energies, before any search for a lower magnetic state.", "held_by": "1 hydrogen bond between its N and the face's H", "shortest_distances_Å": {"its N to the face's H": 1.68}, "states": {"the surface alone": {"bonded_neighbours_Å": {"Al68": "O52 1.73, O69 1.74, O53 1.77, O86 1.84", "H101": "O100 0.96"}, "bader_charges_e": {"Al68": 2.57, "H101": 0.61}, "gap_eV": {"r²SCAN+rVV10": 4.59, "HSE06-D3(BJ)": 5.68}, "band_edges_from_the_vacuum_eV": {"r²SCAN+rVV10": {"highest_filled": -6.72, "lowest_empty": -2.14}, "HSE06-D3(BJ)": {"highest_filled": -7.6, "lowest_empty": -1.92}}, "dipole_e_Å": -0.24}, "the free molecule": {"bonded_neighbours_Å": {"Si112": "N135 1.73, C113 1.87, C117 1.87, C122 1.91", "H118": "C117 1.09", "N135": "C134 1.45, C136 1.45, Si112 1.73"}, "bader_charges_e": {"Si112": 2.99, "H118": 0.0, "N135": -1.53}, "homo_lumo_gap_eV": {"r²SCAN+rVV10": 4.62, "HSE06-D3(BJ)": 4.98}}, "the bound molecule": {"bonded_neighbours_Å": {"Al68": "O52 1.73, O69 1.74, O53 1.77, O86 1.84", "H101": "O100 1.01", "Si112": "N135 1.77, C117 1.86, C113 1.87, C122 1.90", "H118": "C117 1.09", "N135": "C134 1.46, C136 1.47, Si112 1.77"}, "bader_charges_e": {"Al68": 2.57, "H101": 0.63, "Si112": 2.97, "H118": 0.02, "N135": -1.48, "sum over the atoms from the gas": 0.07}, "gap_eV": {"r²SCAN+rVV10": 3.78, "HSE06-D3(BJ)": 4.63}, "dipole_e_Å": -0.02}}, "vibrations": {"method": "r²SCAN+rVV10, harmonic, with imaginary wavenumbers written as negative", "moving_atoms": "C8H22NSi", "zero_point_energy_less_the_reactants_eV": 0.06, "wavenumbers_per_cm": [3114, 3111, 3110, 3099, 3096, 3092, 3088, 3084, 3079, 3060, 3054, 3052, 3031, 3021, 3020, 3012, 2991, 2986, 2984, 2970, 2963, 2688, 1518, 1509, 1501, 1499, 1495, 1488, 1478, 1476, 1474, 1471, 1463, 1460, 1446, 1441, 1439, 1429, 1413, 1383, 1380, 1284, 1278, 1266, 1233, 1226, 1209, 1202, 1173, 1161, 1126, 1071, 1024, 1020, 1001, 962, 955, 951, 947, 841, 828, 823, 789, 743, 686, 680, 622, 554, 420, 395, 390, 359, 347, 326, 304, 291, 271, 264, 258, 252, 240, 226, 220, 205, 197, 184, 170, 155, 124, 85, 79, 60, 49, 35, 22, 13]}, "positions_Å": "O52 2.24 12.12 13.33; O53 4.44 14.27 12.76; Al68 3.42 13.29 13.82; O69 2.58 14.45 14.81; O86 5.01 12.61 14.48; O100 7.53 12.23 16.43; H101 6.90 12.42 17.19; Si112 4.70 11.77 18.77; C113 5.41 10.06 18.50; H114 4.64 9.31 18.67; H115 6.25 9.85 19.17; H116 5.77 9.92 17.48; C117 3.43 12.18 17.46; H118 3.91 12.37 16.50; H119 2.84 13.06 17.71; H120 2.73 11.34 17.35; C121 4.71 11.18 21.56; C122 3.87 11.86 20.48; C123 2.51 11.14 20.38; C124 3.63 13.32 20.87; H125 4.20 11.24 22.53; H126 4.87 10.12 21.34; H127 5.69 11.65 21.68; H128 2.62 10.11 20.05; H129 2.04 11.12 21.37; H130 1.83 11.64 19.70; H131 4.57 13.86 21.02; H132 3.05 13.86 20.11; H133 3.07 13.38 21.81; C134 5.77 14.29 18.18; N135 6.04 12.91 18.56; C136 7.15 12.84 19.51; H137 5.47 14.91 19.04; H138 6.68 14.74 17.75; H139 4.99 14.34 17.42; H140 7.34 11.81 19.80; H141 8.06 13.24 19.06; H142 6.94 13.42 20.42"}, "reactions": [{"sort": "exchange of its NMe₂ with the face's O–H", "equation": "O–H* + SiMe₂(tBu)(NMe₂) → O–SiMe₂(tBu)* + HNMe₂", "reacting_bonds": {"where_the_path's_search_began": "at an OH bonded to two Al, with that group's own hydrogen", "bonds_to_form": ["H101–N135", "Si112–O100"], "bonds_to_break": ["O100–H101"], "bonds_free_to_break_or_stay": ["Si112–N135"]}, "outcome": "One saddle was found on the path.", "doubts": ["Some of these results are doubtful; see the notes after them."], "values": [{"quantity": "barrier, from the bound molecule to the highest saddle", "eV": {"r²SCAN+rVV10": 1.21, "HSE06-D3(BJ)": 1.31, "optB88-vdW": 1.2, "rev-vdW-DF2": 1.21, "ωB97M-V": 1.17}, "agreement": "The slab's 5 methods with dispersion span 0.14 eV, or 12% of r²SCAN+rVV10's value."}, {"quantity": "energy of the highest saddle, from the reactants apart", "eV": {"r²SCAN+rVV10": 0.13, "HSE06-D3(BJ)": 0.15, "optB88-vdW": -0.05, "rev-vdW-DF2": 0.22, "ωB97M-V": 0.07}, "agreement": "The slab's 5 methods with dispersion disagree on the sign, and span 0.27 eV, or 208% of r²SCAN+rVV10's value."}, {"quantity": "reaction energy with all the products on the surface, from the reactants apart", "eV": {"r²SCAN+rVV10": -1.44, "HSE06-D3(BJ)": -1.54, "optB88-vdW": -1.61, "rev-vdW-DF2": -1.3, "ωB97M-V": -1.49}, "agreement": "The slab's 5 methods with dispersion agree on the sign, and span 0.31 eV, or 22% of r²SCAN+rVV10's value."}, {"quantity": "reaction energy with the by-product in the gas, from the reactants apart", "eV": {"r²SCAN+rVV10": -1.02, "HSE06-D3(BJ)": -1.11, "optB88-vdW": -1.12, "rev-vdW-DF2": -0.92, "ωB97M-V": -1.07}, "agreement": "The slab's 5 methods with dispersion agree on the sign, and span 0.20 eV, or 20% of r²SCAN+rVV10's value."}, {"quantity": "desorption energy of the by-product, which includes the surface's relaxation afterwards, with no barrier searched for", "eV": {"r²SCAN+rVV10": 0.42, "HSE06-D3(BJ)": 0.43, "optB88-vdW": 0.49, "rev-vdW-DF2": 0.38, "ωB97M-V": 0.41}, "agreement": "The slab's 5 methods with dispersion agree on the sign, and span 0.11 eV, or 26% of r²SCAN+rVV10's value."}], "notes": ["Where two minima follow each other on the path, the saddle between them wasn't located. They can differ in conformation or in bonding."], "states": [{"state": "the path's start", "is": "a minimum", "energy_eV": -0.96, "lengths_Å": {"H101–N135": 1.68, "Si112–O100": 3.54, "O100–H101": 1.01, "Si112–N135": 1.77}}, {"state": "intermediate 1", "is": "a minimum", "energy_eV": -0.97, "lengths_Å": {"H101–N135": 1.67, "Si112–O100": 3.52, "O100–H101": 1.01, "Si112–N135": 1.77}, "bonded_neighbours_Å": {"O100": "H101 1.01, Al84 1.81, Al75 1.85", "H101": "O100 1.01", "Si112": "N135 1.77, C113 1.87, C117 1.87, C122 1.90", "N135": "C134 1.46, C136 1.47, Si112 1.77"}, "bader_charges_e": {"O100": -1.56, "H101": 0.63, "Si112": 2.97, "N135": -1.49}, "gap_eV": {"r²SCAN+rVV10": 3.8, "HSE06-D3(BJ)": 4.65}, "dipole_e_Å": -0.01}, {"state": "the saddle", "is": "a saddle", "energy_eV": 0.13, "lengths_Å": {"H101–N135": 1.02, "Si112–O100": 1.96, "O100–H101": 1.97, "Si112–N135": 2.12}, "angles_deg": {"O100–H101–N135": 109, "Si112–N135–H101": 96, "H101–O100–Si112": 77, "N135–Si112–O100": 75}, "imaginary_wavenumber_per_cm": 72, "bonded_neighbours_Å": {"O100": "Al84 1.83, Al75 1.86, Si112 1.96", "H101": "N135 1.02", "Si112": "C113 1.88, C117 1.91, C122 2.00, O100 1.96, N135 2.12", "N135": "H101 1.02, C134 1.48, C136 1.48, Si112 2.12"}, "bader_charges_e": {"O100": -1.69, "H101": 0.43, "Si112": 2.91, "N135": -1.19}, "gap_eV": {"r²SCAN+rVV10": 3.7, "HSE06-D3(BJ)": 4.5}, "dipole_e_Å": -0.18}, {"state": "intermediate 2", "is": "a minimum", "energy_eV": -1.52, "lengths_Å": {"H101–N135": 1.01, "Si112–O100": 1.7, "O100–H101": 4.56, "Si112–N135": 4.56}, "bonded_neighbours_Å": {"O100": "Si112 1.70, Al84 1.83, Al75 1.92", "H101": "N135 1.01", "Si112": "O100 1.70, C113 1.86, C117 1.87, C122 1.89", "N135": "H101 1.01, C134 1.45, C136 1.45"}, "bader_charges_e": {"O100": -1.72, "H101": 0.36, "Si112": 3.01, "N135": -1.05}, "gap_eV": {"r²SCAN+rVV10": 3.22, "HSE06-D3(BJ)": 4.17}, "dipole_e_Å": -0.21}, {"state": "the path's end", "is": "a minimum", "energy_eV": -1.44, "lengths_Å": {"H101–N135": 1.02, "Si112–O100": 1.7, "O100–H101": 5.98, "Si112–N135": 5.84}, "bonded_neighbours_Å": {"O100": "Si112 1.70, Al84 1.84, Al75 1.92", "H101": "N135 1.02", "Si112": "O100 1.70, C117 1.86, C113 1.87, C122 1.89", "N135": "H101 1.02, C136 1.44, C134 1.45"}, "bader_charges_e": {"O100": -1.72, "H101": 0.4, "Si112": 3.01, "N135": -1.07}, "gap_eV": {"r²SCAN+rVV10": 2.89, "HSE06-D3(BJ)": 3.84}, "dipole_e_Å": -0.31}, {"state": "the surface after the step", "is": "a minimum", "lengths_Å": {"Si112–O100": 1.7}, "bonded_neighbours_Å": {"O100": "Si112 1.70, Al84 1.83, Al75 1.93", "Si112": "O100 1.70, C113 1.86, C117 1.87, C122 1.89"}, "bader_charges_e": {"O100": -1.72, "Si112": 3.01}, "gap_eV": {"r²SCAN+rVV10": 4.35, "HSE06-D3(BJ)": 5.2}, "band_edges_from_the_vacuum_eV": {"r²SCAN+rVV10": {"highest_filled": -6.37, "lowest_empty": -2.02}, "HSE06-D3(BJ)": {"highest_filled": -6.99, "lowest_empty": -1.8}}, "dipole_e_Å": -0.17}, {"state": "the leaving gas", "is": "a molecule of C₂H₇N", "lengths_Å": {"H101–N135": 1.01}, "bonded_neighbours_Å": {"H101": "N135 1.01", "N135": "H101 1.01, C134 1.45, C136 1.45"}, "bader_charges_e": {"H101": 0.34, "N135": -1.03}, "homo_lumo_gap_eV": {"r²SCAN+rVV10": 5.15, "HSE06-D3(BJ)": 5.6}}], "vibrations_at_its_top": {"method": "r²SCAN+rVV10, harmonic, with imaginary wavenumbers written as negative", "moving_atoms": "C8H22NOSi", "zero_point_energy_less_the_reactants_eV": 0.18, "wavenumbers_per_cm": [3431, 3175, 3158, 3139, 3125, 3120, 3117, 3116, 3106, 3100, 3096, 3088, 3066, 3061, 3059, 3037, 3026, 3015, 3012, 2997, 2990, 2984, 1523, 1519, 1511, 1509, 1505, 1502, 1492, 1484, 1477, 1476, 1471, 1469, 1464, 1460, 1451, 1443, 1426, 1412, 1383, 1379, 1279, 1274, 1250, 1242, 1198, 1198, 1182, 1138, 1078, 1050, 1026, 1023, 1017, 949, 947, 932, 906, 866, 813, 801, 787, 773, 688, 625, 600, 563, 505, 488, 462, 444, 426, 407, 375, 354, 341, 326, 323, 305, 298, 280, 249, 241, 232, 223, 217, 200, 180, 166, 160, 130, 123, 111, 70, 63, 45, 42, -79]}, "positions_Å": {"the saddle": "Al75 9.12 2.51 15.99; Al84 8.13 0.03 15.79; O100 7.75 1.52 16.77; H101 5.90 2.20 16.64; Si112 7.29 1.92 18.64; C113 7.81 3.72 18.68; H114 8.84 3.79 19.04; H115 7.17 4.30 19.34; H116 7.80 4.20 17.70; C117 8.72 0.72 19.07; H118 9.55 0.80 18.38; H119 8.34 -0.31 19.11; H120 9.11 0.93 20.07; C121 5.07 2.49 20.61; C122 6.34 1.66 20.38; C123 7.31 2.12 21.49; C124 5.99 0.19 20.67; H125 4.77 2.40 21.66; H126 5.22 3.55 20.41; H127 4.22 2.15 20.02; H128 7.66 3.14 21.33; H129 6.78 2.10 22.45; H130 8.18 1.48 21.59; H131 5.29 -0.24 19.95; H132 6.88 -0.45 20.68; H133 5.53 0.10 21.66; C134 4.58 1.02 17.56; N135 5.47 2.19 17.57; C136 4.69 3.45 17.65; H137 4.09 0.91 18.53; H138 3.80 1.14 16.80; H139 5.16 0.12 17.37; H140 5.37 4.29 17.74; H141 4.10 3.56 16.73; H142 4.02 3.42 18.50", "the surface after the step": "Al75 9.20 2.50 15.88; Al84 8.14 -0.02 15.73; O100 7.75 1.51 16.67; Si112 7.21 1.85 18.24; C113 7.10 3.71 18.33; H114 8.09 4.16 18.20; H115 6.70 4.04 19.29; H116 6.44 4.08 17.54; C117 8.47 1.17 19.44; H118 9.47 1.40 19.09; H119 8.37 0.09 19.58; H120 8.34 1.63 20.42; C121 4.41 1.72 17.77; C122 5.53 1.05 18.57; C123 5.23 1.21 20.07; C124 5.58 -0.45 18.24; H125 3.46 1.22 17.96; H126 4.29 2.77 18.06; H127 4.61 1.70 16.70; H128 5.20 2.25 20.38; H129 4.24 0.78 20.29; H130 5.96 0.68 20.70; H131 5.78 -0.64 17.18; H132 6.34 -0.97 18.81; H133 4.61 -0.91 18.46"}, "notes_on_the_results": {"doubts": ["At the saddle none of the step's own bonds is clearly forming or breaking: each is either well beyond a bond's length or little changed by the unstable mode, in which H120 moves most. So it's either a very loose saddle or that of another motion on the way, such as a group's turning. Values that rest on it are this path's, and a better path may lie lower."]}}, {"sort": "scission of its Si–NMe₂ bond", "equation": "SiMe₂(tBu)(NMe₂) → SiMe₂(tBu)* + NMe₂*", "reacting_bonds": {"where_the_path's_search_began": "with the molecule's Si brought to an OH bonded to one Al, and its N to an Al atom bonded to five O", "bonds_to_form": ["Si112–O103", "N135–Al89"], "bonds_to_break": ["Si112–N135"]}, "outcome": "One saddle was found on the path. Another proposed path has a saddle 0.24 eV lower in r²SCAN+rVV10, but was passed over, as its product was poorer or its other stages higher or not found.", "doubts": ["Some of these results are doubtful; see the notes after them."], "values": [{"quantity": "barrier, from the bound molecule to the highest saddle", "eV": {"r²SCAN+rVV10": 2.09, "HSE06-D3(BJ)": 2.25, "optB88-vdW": 2.06, "rev-vdW-DF2": 2.08, "ωB97M-V": 2.01}, "agreement": "The slab's 5 methods with dispersion span 0.24 eV, or 11% of r²SCAN+rVV10's value."}, {"quantity": "energy of the highest saddle, from the reactants apart", "eV": {"r²SCAN+rVV10": 1.01, "HSE06-D3(BJ)": 1.09, "optB88-vdW": 0.81, "rev-vdW-DF2": 1.1, "ωB97M-V": 0.91}, "agreement": "The slab's 5 methods with dispersion agree on the sign, and span 0.29 eV, or 29% of r²SCAN+rVV10's value."}, {"quantity": "reaction energy with all the products on the surface, from the reactants apart", "eV": {"r²SCAN+rVV10": -1.02, "HSE06-D3(BJ)": -1.07, "optB88-vdW": -1.06, "rev-vdW-DF2": -0.77, "ωB97M-V": -1.06}, "agreement": "The slab's 5 methods with dispersion agree on the sign, and span 0.30 eV, or 29% of r²SCAN+rVV10's value."}], "states": [{"state": "the saddle", "is": "a saddle", "energy_eV": 1.01, "lengths_Å": {"Si112–O103": 2.01, "N135–Al89": 1.98, "Si112–N135": 2.52}, "angles_deg": {"N135–Si112–O103": 121, "Si112–N135–Al89": 112}, "imaginary_wavenumber_per_cm": 125, "bonded_neighbours_Å": {"Al89": "O90 1.82, O71 1.87, O81 1.93, O78 2.00, N135 1.98", "O103": "H104 0.97, Al84 1.83, Si112 2.01", "Si112": "C113 1.86, C117 1.89, C122 1.95, O103 2.01", "N135": "C136 1.47, C134 1.47, Al89 1.98"}, "bader_charges_e": {"Al89": 2.58, "O103": -1.45, "Si112": 2.8, "N135": -1.33, "sum over the atoms from the gas": 0.02}, "gap_eV": {"r²SCAN+rVV10": 3.79, "HSE06-D3(BJ)": 4.6}, "dipole_e_Å": 0.09, "other_bonds_since_the_reactants": "O69–H108 formed, and O56–Al89 and O79–H108 parted"}, {"state": "the path's end", "is": "a minimum", "energy_eV": -1.02, "lengths_Å": {"Si112–O103": 1.64, "N135–Al89": 1.85, "Si112–N135": 4.24}, "bonded_neighbours_Å": {"Al89": "O90 1.82, O71 1.90, O81 1.93, O78 2.00, N135 1.85", "O103": "Si112 1.64, Al84 1.72", "Si112": "O103 1.64, C113 1.86, C117 1.87, C122 1.90", "N135": "C134 1.43, C136 1.44, Al89 1.85"}, "bader_charges_e": {"Al89": 2.59, "O103": -1.69, "Si112": 3.04, "N135": -1.4, "sum over the atoms from the gas": 0.01}, "gap_eV": {"r²SCAN+rVV10": 2.4, "HSE06-D3(BJ)": 3.29}, "dipole_e_Å": 0.02, "other_bonds_since_the_reactants": "O69–H108 and H104–O106 formed, and O56–Al89, O79–H108 and O103–H104 parted"}], "notes_on_the_results": {"doubts": ["By the path's start, O79–H108 parted too. The energies include that.", "By the saddle, O69–H108 formed too. The energies include that.", "By the path's end, O103–H104 parted too. The energies include that."]}}], "rates": {"about": "Rates are by transition-state theory, from each named method's energies on r²SCAN+rVV10's structures, with a value for each temperature. The spread is the range of the methods' logarithms. rev-vdW-DF2 and optB88-vdW are close kin, so their agreement shows little. Gases are ideal, with their translation, rigid rotation, symmetry number and spin. Calculated vibrations are r²SCAN+rVV10's harmonic ones, of the whole molecule and of the surface's light atoms that it engages. A small imaginary one counts as real, and any under 50 cm⁻¹ is raised to that. Estimated vibrations come from a rule of ours, which turns a gas's rigid motions into soft vibrations and is fitted to calculated ones, so their prefactors are only typical ones. On 919 calculated states, most of them outside that fit, it misses the free energy's thermal part by 12% on average (about 13-fold in a rate at 280 °C), and by far more with bulky ligands, so it's shifted to match a like calculated state where there is one. Every site is taken to cover 0.2 nm², to match the calculated one, to ignore its neighbours and to trap each molecule that strikes it while it's empty. Desorption follows from that by detailed balance. “At once” marks a constant over kT/h, about 10¹³ s⁻¹, where this theory fails and no spread is given. A reaction's rate is how fast an unreacted site is converted for good, if that were its only reaction. A product can fall back until its by-product leaves, or until a further step uses it up, which is assumed to take a second. Only the time that a site spends unreacted is counted, so a rate can exceed that step's. The rate includes the wait for a molecule, so it can't exceed the collisions, and methods that all reach that limit may still differ on the barrier. Tunnelling, other conformers and a weakly bound molecule's free gliding are left out, so the spread isn't the whole error. These are single steps on an ideal face, and not rates of growth.", "celsius": [150, 250, 350, 450], "gas_pressure_Pa": 10, "log10_collisions_with_a_site_per_second": [4.3, 4.3, 4.2, 4.2], "the_whole_molecule": {"vibrations": "calculated", "entropy_of_adsorption_J_per_mol_K_at_250_C_and_1_bar": -211, "desorption": {"log10_prefactor_per_second_at_250_C": 19.1, "arrhenius_activation_energy_eV_at_250_C": {"r²SCAN+rVV10": 0.98, "rev-vdW-DF2": 0.89, "optB88-vdW": 1.15, "HSE06-D3(BJ)": 1.06, "ωB97M-V": 1.0}, "log10_rate_constant_per_second": {"r²SCAN+rVV10": [7.4, 9.6, 11.1, 12.2], "rev-vdW-DF2": [8.5, 10.5, 11.9, 12.8], "optB88-vdW": [5.3, 8.0, 9.7, 11.0], "HSE06-D3(BJ)": [6.4, 8.8, 10.5, 11.6], "ωB97M-V": [7.2, 9.5, 11.0, 12.1], "spread": [3.2, 2.5, 2.2, 1.8]}}, "log10_share_of_sites_taken_if_it_did_not_react": {"r²SCAN+rVV10": [-3.0, -5.3, -6.9, -8.0], "rev-vdW-DF2": [-4.2, -6.2, -7.6, -8.6], "optB88-vdW": [-1.1, -3.7, -5.5, -6.8], "HSE06-D3(BJ)": [-2.1, -4.6, -6.3, -7.4], "ωB97M-V": [-2.9, -5.2, -6.8, -7.9], "spread": [3.1, 2.5, 2.1, 1.8]}}, "reactions": [{"equation": "O–H* + SiMe₂(tBu)(NMe₂) → O–SiMe₂(tBu)* + HNMe₂", "vibrations": "calculated", "over_its_transition_state_from_the_bound_molecule": {"log10_prefactor_per_second_at_250_C": 11.0, "arrhenius_activation_energy_eV_at_250_C": {"r²SCAN+rVV10": 1.3, "rev-vdW-DF2": 1.3, "optB88-vdW": 1.3, "HSE06-D3(BJ)": 1.4, "ωB97M-V": 1.26}, "log10_rate_constant_per_second": {"r²SCAN+rVV10": [-4.5, -1.5, 0.5, 2.0], "rev-vdW-DF2": [-4.4, -1.5, 0.5, 2.0], "optB88-vdW": [-4.4, -1.5, 0.5, 2.0], "HSE06-D3(BJ)": [-5.7, -2.5, -0.3, 1.2], "ωB97M-V": [-4.0, -1.1, 0.8, 2.2], "spread": [1.7, 1.4, 1.1, 1.0]}}, "log10_reverse_rate_constant_per_second": {"r²SCAN+rVV10": [-9.2, -5.5, -3.0, -1.2], "rev-vdW-DF2": [-8.6, -5.0, -2.6, -0.8], "optB88-vdW": [-9.2, -5.5, -3.0, -1.2], "HSE06-D3(BJ)": [-10.7, -6.7, -4.0, -2.1], "ωB97M-V": [-9.1, -5.4, -2.9, -1.1], "spread": [2.1, 1.7, 1.4, 1.3]}, "desorption_of_its_by_product": {"log10_rate_constant_per_second": {"r²SCAN+rVV10": [12.5, "at once", "at once", "at once"], "rev-vdW-DF2": ["at once", "at once", "at once", "at once"], "optB88-vdW": [11.6, 12.5, 13.1, "at once"], "HSE06-D3(BJ)": [12.3, "at once", "at once", "at once"], "ωB97M-V": [12.6, "at once", "at once", "at once"]}}, "log10_chance_that_a_colliding_molecule_reacts_before_it_leaves": {"r²SCAN+rVV10": [-11.8, -11.1, -10.6, -10.2], "rev-vdW-DF2": [-12.9, -12.0, -11.4, -10.9], "optB88-vdW": [-9.7, -9.4, -9.2, -9.0], "HSE06-D3(BJ)": [-12.1, -11.3, -10.8, -10.4], "ωB97M-V": [-11.2, -10.6, -10.2, -9.8], "spread": [3.2, 2.6, 2.2, 1.9]}, "log10_rate_per_site_per_second_if_it_were_the_only_reaction": {"r²SCAN+rVV10": [-7.5, -6.8, -6.4, -6.0], "rev-vdW-DF2": [-8.6, -7.7, -7.1, -6.7], "optB88-vdW": [-5.5, -5.2, -5.0, -4.8], "HSE06-D3(BJ)": [-7.8, -7.1, -6.6, -6.2], "ωB97M-V": [-6.9, -6.3, -5.9, -5.7], "spread": [3.1, 2.5, 2.1, 1.9]}}, {"equation": "SiMe₂(tBu)(NMe₂) → SiMe₂(tBu)* + NMe₂*", "vibrations": "calculated and estimated", "over_its_transition_state_from_the_bound_molecule": {"log10_prefactor_per_second_at_250_C": 11.0, "log10_rate_constant_per_second": {"r²SCAN+rVV10": [-14.9, -10.0, -6.6, -4.2], "rev-vdW-DF2": [-14.9, -9.9, -6.6, -4.1], "optB88-vdW": [-14.6, -9.7, -6.4, -4.0], "HSE06-D3(BJ)": [-16.8, -11.5, -7.9, -5.3], "ωB97M-V": [-14.0, -9.2, -6.0, -3.6], "spread": [2.8, 2.3, 1.9, 1.7]}}, "log10_rate_per_site_per_second_if_it_were_the_only_reaction": {"r²SCAN+rVV10": [-18.0, -15.3, -13.5, -12.2], "rev-vdW-DF2": [-19.0, -16.2, -14.2, -13.0], "optB88-vdW": [-15.7, -13.4, -11.9, -11.0], "HSE06-D3(BJ)": [-18.9, -16.1, -14.1, -12.7], "ωB97M-V": [-16.9, -14.4, -12.7, -11.5], "spread": [3.3, 2.8, 2.3, 2.0]}}]}, "run_times": ["placing of the adsorbate's starts, by geometry alone: 6 s on 4 vCPUs (AMD EPYC).", "relaxations with a learned potential, and not DFT, 2 runs (142 atoms): 2 to 76 s each on one shared H100.", "anneals by molecular dynamics, and relaxations with a learned potential, and not DFT, 3 runs (132 to 142 atoms): 45 to 66 s each on one shared H100.", "search for poses with the learned potential PET-MAD-S 1.6.0 and D3 (142 atoms): 2,156 s on 16 vCPUs (AMD EPYC).", "r²SCAN+rVV10 relaxation, with the learned potential PET-MAD choosing the steps, 12 runs (111 to 142 atoms): 35 to 291 s each on 16 vCPUs (AMD EPYC, Intel Xeon).", "r²SCAN+rVV10 single point, with a search for lower electronic states, 15 runs (111 to 142 atoms): 40 to 218 s each on 16 vCPUs (AMD EPYC, Intel Xeon).", "r²SCAN+rVV10 relaxation of a molecule in the DFT code, with the learned potential PET-MAD choosing the steps, 2 runs (10 to 31 atoms): 36 to 53 s each on 8 vCPUs (AMD EPYC, Intel Xeon).", "r²SCAN+rVV10 single point of a molecule in the DFT code, with a search for lower electronic states, 2 runs (10 to 31 atoms): 22 to 81 s each on 8 vCPUs (AMD EPYC, Intel Xeon).", "search for the step's paths with the learned potential PET-MAD and D3(BJ), 2 runs (142 atoms): 6,069 to 9,825 s each on 16 vCPUs (AMD EPYC).", "first guesses at the step's saddles with the learned potential PET-MAD and D3(BJ), 2 runs (142 atoms): 443 to 659 s each on 16 vCPUs (AMD EPYC, Intel Xeon).", "searches for saddles and their ends with a learned potential, and not DFT, 6 runs (142 atoms): 37 to 589 s each on one shared H100.", "turning groups about their bonds, with no energies, 2 runs: 5 s each on 4 vCPUs (AMD EPYC, Intel Xeon).", "checks of the proposed structures with the learned potential PET-MAD and D3(BJ), 2 runs (142 atoms): 231 to 438 s each on 8 vCPUs (AMD EPYC).", "r²SCAN+rVV10 search for saddles and their ends in the DFT code, with the learned potential PET-MAD choosing the steps, 2 runs (142 atoms): 779 to 1,956 s each on 32 vCPUs (Intel Xeon).", "rev-vdW-DF2 single point of a molecule in the DFT code, with a search for lower electronic states, 2 runs (10 to 31 atoms): 16 to 86 s each on 8 vCPUs (AMD EPYC, Intel Xeon).", "optB88-vdW single point of a molecule in the DFT code, with a search for lower electronic states, 2 runs (10 to 31 atoms): 17 to 100 s each on 8 vCPUs (AMD EPYC, Intel Xeon).", "HSE06-D3(BJ) single point of a molecule in the DFT code, with a search for lower electronic states (31 atoms): 67 s on 16 vCPUs (Intel Xeon).", "ωB97M-V single point of a molecule in the DFT code, with a search for lower electronic states (31 atoms): 252 s on 16 vCPUs (Intel Xeon).", "HSE06-D3(BJ) single point of a molecule in the DFT code, with a search for lower electronic states (10 atoms): 19 s on 8 vCPUs (AMD EPYC).", "ωB97M-V single point of a molecule in the DFT code, with a search for lower electronic states (10 atoms): 46 s on 8 vCPUs (AMD EPYC).", "rev-vdW-DF2 single point, with a search for lower electronic states, 2 runs (111 to 142 atoms): 29 to 57 s each on 16 vCPUs (AMD EPYC, Intel Xeon).", "optB88-vdW single point, with a search for lower electronic states, 2 runs (111 to 142 atoms): 49 to 101 s each on 16 vCPUs (Intel Xeon).", "HSE06-D3(BJ) single point, with a search for lower electronic states (111 atoms): 15 s on one H200.", "ωB97M-V single point, with a search for lower electronic states (111 atoms): 27 s on one H200.", "rev-vdW-DF2 single points on 5 structures in the DFT code, with a search for lower electronic states (142 atoms): 413 s on 16 vCPUs (Intel Xeon).", "optB88-vdW single points on 5 structures in the DFT code, with a search for lower electronic states (142 atoms): 498 s on 16 vCPUs (Intel Xeon).", "HSE06-D3(BJ) single points on 5 structures in the DFT code, with a search for lower electronic states (142 atoms): 966 s on 16 vCPUs (AMD EPYC).", "ωB97M-V single points on 5 structures in the DFT code, with a search for lower electronic states (142 atoms): 3,137 s on 16 vCPUs (AMD EPYC).", "rev-vdW-DF2 single points on 3 structures in the DFT code, with a search for lower electronic states (142 atoms): 187 s on 16 vCPUs (Intel Xeon).", "optB88-vdW single points on 3 structures in the DFT code, with a search for lower electronic states (142 atoms): 353 s on 16 vCPUs (Intel Xeon).", "HSE06-D3(BJ) single points on 3 structures in the DFT code, with a search for lower electronic states (142 atoms): 587 s on 16 vCPUs (AMD EPYC).", "ωB97M-V single points on 3 structures in the DFT code, with a search for lower electronic states (142 atoms): 2,407 s on 16 vCPUs (Intel Xeon).", "r²SCAN+rVV10 force constants by finite differences in the DFT code, 14 runs (111 to 142 atoms): 58 to 2,181 s each on 16 vCPUs (AMD EPYC, Intel Xeon).", "r²SCAN+rVV10 force constants by finite differences in the DFT code, 2 runs (10 to 31 atoms): 238 to 4,009 s each on 8 vCPUs (AMD EPYC, Intel Xeon).", "HSE06-D3(BJ) single point, with a search for lower electronic states (142 atoms): 390 s on 16 vCPUs (Intel Xeon).", "ωB97M-V single point, with a search for lower electronic states (142 atoms): 1,515 s on 16 vCPUs (Intel Xeon)."]}